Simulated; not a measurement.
{"formula": "Fe4NiPt4", "space_group": "I4/mmm", "property": "plasma frequency and Fermi velocity", "method": {"name": "r²SCAN", "program": "The DFT code and BoltzTraP2 26.3.1", "known_error": "In our tests on 28 metals, its plasma frequencies missed the measured ones by 13% in the median and were mostly too high, most of all in the magnets Fe and FeSn, at 1.7 and 2.6 times the measured."}, "notes": ["BoltzTraP2 interpolated the bands from 210 irreducible k-points. The sums over the Fermi surface are at 300 K, without spin–orbit coupling. The plasma frequency is Drude's, unscreened. All electrons are taken to have one mean free path λ, which isn't calculated. Correlations that make electrons heavier are left out.", "These are the figures of the magnetic order that is given, and can change much with that order.", "The remaining notes are on the crystal's structure and ground state.", "r²SCAN puts the magnetic metals Cr, Fe and Co too low in energy beside many of their compounds, so one that has been made can seem unstable, most of all where that element is among its competing phases.", "r²SCAN can give a metal moments that are too large, or that the real one lacks, and can choose the wrong order."], "values": {"plasma_frequency_eV": 5.21, "rms_fermi_velocity_1e5_m_per_s": 4.27, "resistivity_times_mean_free_path_1e-16_ohm_m2": 11.9, "lowest_plasma_frequency_eV": 5.07, "highest_plasma_frequency_eV": 5.28, "resistivity_times_mean_free_path_along_best_axis_1e-16_ohm_m2": 10.8, "resistivity_times_mean_free_path_along_worst_axis_1e-16_ohm_m2": 12.5, "spin_polarisation_of_current_percent": 79}, "structure": {"cell": {"a": 8.205, "c": 3.642}, "sites": [["Fe", "8i", 0.3325, 0, 0], ["Ni", "2a", 0, 0, 0], ["Pt", "8h", 0.3359, 0.3359, 0]], "relaxed_in": "r²SCAN", "starting_structure": "a calculated one from the Alexandria database"}, "ground_state": {"method": "r²SCAN", "program": "dft", "energy_above_hull_meV_per_atom": 88, "magnetic_order": "ferromagnetic"}, "notes_on_the_results": {"notes": ["The plasma frequency is 5.28 eV in the ab plane and 5.07 along c, with a root mean square of 5.21.", "The resistivity times λ is 12.5 × 10⁻¹⁶ Ω m² in the ab plane and 10.8 along c, with a harmonic mean of 11.9.", "The mean plasma frequency is 4.93 eV for the majority spin and 1.70 eV for the minority spin, which add in squares. In these sums the two spins have 0.14 and 0.64 states per eV and atom, with root-mean-square velocities of 9.59 and 1.54 × 10⁵ m/s. With one relaxation time, the current's spin polarisation is 79%, in favour of the majority spin."]}, "run_times": {"this_property": ["r²SCAN single point with band energies, 3 runs (9 atoms, 1,029 k-points, spin-polarised): from 14 s (bands at 210 k-points) to 46 s (bands at 320 k-points) on 16 vCPUs, summing to 75 s.", "BoltzTraP2, band interpolation and Boltzmann transport, 2 runs (9 atoms): 30 s (12 bands, 78 irreducible k-points) and 36 s (13 bands, 210 irreducible k-points) on 4 vCPUs (AMD EPYC).", "Together these used 24 vCPU-minutes."]}}